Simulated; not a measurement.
{"formula": "Mg3TaPd12", "space_group": "P4/mmm", "property": "optical response and colour of a metal", "method": {"name": "r²SCAN", "program": "dft", "known_error": "In our tests on 21 metals, its reflectance near 633 nm missed the measured one by 4 percentage points in the median, but by 19 to 28 in copper, TiN and AuAl₂, and in an earlier test by 38 in VN."}, "notes": ["The spectrum is that of independent particles, without local fields or spin–orbit coupling. The free electrons' damping isn't calculated, but taken as 0.1 eV. The transitions between bands are smeared by 0.1 eV, and their lifetimes, which would smooth peaks and dips, are left out.", "A reflectance is a flat surface's at normal incidence, and the colour is that of its mirror reflection in daylight. They and ε are means over polarisations. The film is free-standing and has that mean ε, and the sunlight is AM1.5G. The sphere is far smaller than the wavelength, and a value for a range is a mean over photon energy.", "The lowest plasmon is taken as the first energy at which ε₁ rises through zero with an ε₂ under 2, or under 5 if that zero is sharp."], "structure": {"cell": {"a": 3.929, "c": 15.761}, "sites": [["Mg", "1a", 0, 0, 0], ["Mg", "2g", 0, 0, 0.2484], ["Ta", "1b", 0, 0, 0.5], ["Pd", "1c", 0.5, 0.5, 0], ["Pd", "1d", 0.5, 0.5, 0.5], ["Pd", "2h", 0.5, 0.5, 0.252], ["Pd", "4i", 0, 0.5, 0.125], ["Pd", "4i", 0, 0.5, 0.3792]], "relaxed_in": "r²SCAN", "starting_structure": "a calculated one from the Alexandria database"}, "values": {"unscreened_plasma_energy_of_free_electrons_eV": 3.79, "least_unscreened_plasma_energy_over_polarisations_eV": 3.29, "polarisation_of_plasmon_and_onset": "across c", "lowest_plasmon_eV": null, "interband_onset_eV": null, "reflectance_percent": {"450 nm": 55, "550 nm": 62, "633 nm": 64, "650 nm": 64}, "permittivity_at_633_nm": {"ε1": -6.3, "ε2": 29}, "interband_ε2": {"0.5 eV": 85, "0.75 eV": 64, "1 eV": 31, "1.25 eV": 23, "1.5 eV": 27, "2 eV": 28, "3 eV": 15, "5 eV": 5.4}, "plasmonic_quality_−ε1/ε2_at_633_nm": 0.21, "colour_CIELAB": {"L*": 83, "a*": -1, "b*": 5, "C*": 6}, "sunlight_absorbed_by_an_opaque_piece_percent": 38, "daylight_through_a_10_nm_film_percent": 18, "width_of_hyperbolic_range_eV": 0.0, "absorption_of_a_small_sphere_in_water_um2_per_um3": {"400 to 700 nm": 14, "700 to 1350 nm": 4.7}, "mean_interband_ε2_from_800_to_2500_nm": 42}, "ground_state": {"method": "r²SCAN", "program": "dft", "energy_above_hull_meV_per_atom": 19, "magnetic_order": "none"}, "notes_on_the_results": {"notes": ["The free electrons' plasma energy is 3.79 eV (4.0 across c and 3.3 along c). The plasmon is given for light polarised across c, where the crystal conducts best. That polarisation's ε₁ first rises through zero at 1.24 eV, but with an ε₂ of 23 that is too damped to count as a plasmon. That polarisation has no plasmon up to 24 eV.", "Up to 8 eV, the mean ε₂ of the transitions between bands has a local peak of 34 at 1.8 eV. For light polarised across c, the ε₂ of the transitions between bands is already over 1 at 0.3 eV, the lowest energy that is looked at, so no onset is given.", "The absorption of a small sphere of it in water has no strong, clear peak between 0.5 and 5 eV, but rises to 99 μm² per μm³ by 5 eV. The sphere's plasmon needs ε₁ near −3.5 and a small ε₂.", "From 1.25 eV to 1.32 eV, ε₁ is negative for one polarisation and positive for another, and that is the widest of several such stretches. But to count as hyperbolic it has to be larger in size than ε₂ in both, and no such range is 0.05 eV wide. Within that stretch it comes nearest at 1.27 eV, where ε is 1.3 + 23i across c and −1.6 + 27i along c."]}, "run_times": {"this_property": ["r²SCAN single point with independent-particle optics (16 atoms, 256 k-points, 128-point k-mesh for the optics, 271 bands, k·p interpolation between the k-points): 4.4 min on 4 vCPUs (Intel Xeon)."]}}